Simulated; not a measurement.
{"formula": "Bi25FeO39", "space_group": "R3", "property": "a calculation that gave no result", "of": {"calculation": "a search for hops corrected by DFT", "settings": {"ion": "O", "by": "vacancy", "directions": 1}}, "method": {"name": "a search for hops corrected by DFT, for the crystal as relaxed in r²SCAN+U (U = 2.5 eV on Fe)", "program": "UPET 0.3.1, and the DFT code"}, "notes": ["The remaining notes are on the crystal's structure and ground state.", "In our tests on oxides, the gap in r²SCAN with a U missed measured ones by 0.5 eV on average, and was about as often too wide as too narrow.", "With spin–orbit coupling a gap in r²SCAN+U is usually too narrow, so it needn't be nearer the real one than the gap without.", "r²SCAN+U can choose the wrong magnetic order, or give one to a crystal that really has none."], "caution": "The crystal's structure or ground state is in some doubt; see the notes after the results.", "structure": {"cell": {"a": 14.561, "c": 17.54}, "sites": [["Bi", "3a", 0, 0, 0], ["Bi", "9b", 0.0084, 0.8551, 0.1896], ["Bi", "9b", 0.0155, 0.8599, 0.6834], ["Bi", "9b", 0.038, 0.7694, 0.4642], ["Bi", "9b", 0.0394, 0.768, 0.9648], ["Bi", "9b", 0.1174, 0.3996, 0.7286], ["Bi", "9b", 0.1194, 0.3915, 0.2329], ["Bi", "9b", 0.1655, 0.4795, 0.5186], ["Bi", "9b", 0.1743, 0.0192, 0.3621], ["Fe", "3a", 0, 0, 0.5227], ["O", "3a", 0, 0, 0.215], ["O", "3a", 0, 0, 0.4151], ["O", "3a", 0, 0, 0.7155], ["O", "9b", 0.007, 0.3867, 0.1555], ["O", "9b", 0.0384, 0.6926, 0.7293], ["O", "9b", 0.0409, 0.6936, 0.2299], ["O", "9b", 0.0482, 0.2172, 0.7246], ["O", "9b", 0.0494, 0.3319, 0.9863], ["O", "9b", 0.0491, 0.2131, 0.2226], ["O", "9b", 0.0657, 0.1417, 0.06], ["O", "9b", 0.0576, 0.1389, 0.5645], ["O", "9b", 0.174, 0.7078, 0.9776], ["O", "9b", 0.1744, 0.7141, 0.4743], ["O", "9b", 0.2049, 0.4099, 0.1251], ["O", "9b", 0.2095, 0.7895, 0.6258]], "relaxed_in": "r²SCAN+U (U = 2.5 eV on Fe)", "starting_structure": "a calculated one from the Materials Project"}, "ground_state": {"method": "r²SCAN+U", "program": "dft", "energy_above_hull_meV_per_atom": 7, "magnetic_order": "ferromagnetic", "kind_of_order_is_decided_in_this_method": false}, "notes_on_the_results": {"notes": ["No barrier is given for O by vacancies, since DFT didn't settle the vacancy in 10 steps from the learned potential's structure. The search ran in the learned potential PET-OMat, in a supercell of 65 atoms that repeats every 10.2 Å, with the crystal's lattice held. The vacancy is made by removing O²⁻, against a uniform background charge. As the potential relaxes it in this supercell, without DFT, the vacancy is lowest at O11. It is as low at O2; 0.01 eV higher when spread out, with 3 O atoms off their sites in place of 4, whose sites span 4.94 Å; 0.10 eV higher at O3; and 0.10 eV higher when spread out, with 3 O atoms off their sites in place of 4, whose sites span 4.87 Å. In r²SCAN+U, O11 is the lowest, and O2 is 0.03 eV higher, the spread-out form on O13/O15/O5/O8 is 0.18 eV higher, the spread-out form on O1/O9/O9/O9 is 0.26 eV higher, O14 is 0.35 eV higher, O3 is 0.37 eV higher, O5 is 0.47 eV higher, O9 is 0.50 eV higher, O8 is 0.54 eV higher, O13 is 0.57 eV higher, O15 is 0.71 eV higher, O1 is 0.75 eV higher, O6 is 0.87 eV higher, O7 is 0.99 eV higher, O12 is 1.06 eV higher, O10 is 1.37 eV higher and O4 is 1.86 eV higher. As DFT relaxed O13, an atom moved 1.0 Å, so its energy may be another form's. As DFT relaxed O5, an atom moved 0.8 Å, so its energy may be another form's. As DFT relaxed O9, an atom moved 0.8 Å, so its energy may be another form's. As DFT relaxed O8, an atom moved 1.0 Å, so its energy may be another form's. As DFT relaxed O4, an atom moved 0.9 Å, so its energy may be another form's. As DFT relaxed O7, an atom moved 0.9 Å, so its energy may be another form's. As DFT relaxed O6, an atom moved 0.9 Å, so its energy may be another form's. As DFT relaxed O12, an atom moved 0.8 Å, so its energy may be another form's. Energies are counted from the vacancy's lowest form, and the potential's values, in the same supercell, are in brackets. Those values, all of the potential's other figures below and the lengths of the hops come from structures that the potential relaxed and DFT didn't. The vacancy's hops calculated in r²SCAN+U are one from the spread-out form on O1/O9/O9/O9 to O14, in which 4 atoms move, but not in step, by 3.13, 1.93, 0.94 and 0.94 Å, with its saddle at 0.88 eV (0.57); one from O11 to O14, of 3.22 Å, at 1.09 eV (0.84). DFT's steps broke off before they had settled the form that is 1.06 eV higher and the saddle at 0.88 eV, so each of those energies is only the last step's, and is no result. The potential's own energies, on structures that it relaxed and DFT didn't, give 0.84 eV in this supercell. Taken as they stand, DFT's give a path in the ab plane at 1.09 eV. That figure comes from a run that broke down, so it is no result. The path also needs 1 other kind of hop, with a lower saddle, which only the potential calculated. The potential's own figures are also in doubt, since the vacancy's forms shift against each other by 0.59 eV between supercells of 65 and 260 atoms. Within one search, any second potential only recalculates the energies, with no atom moved, and its figures aren't given here.", "The remaining notes are on the crystal's structure and ground state.", "The magnetic order is undecided, since the lowest states are too close to rank with confidence. The spins lie 10.2 Å or more apart and hardly couple, so they would be paramagnetic at all but the lowest temperatures.", "The ground state's band edges weren't searched for again with spin–orbit coupling, so its gap with that may be too wide."]}, "run_times": {"this_calculation": ["The learned potential PET-OMat, relaxations and nudged elastic bands for a vacancy's hops, then single points of the smaller cell in MACE-MPA-0 (64 atoms, at least 67 paths, minima and saddles relaxed again with 259 atoms): 3.2 h on 16 vCPUs (AMD EPYC).", "The learned potential PET-OMat, finite-difference Hessian to precondition DFT's steps, 19 runs (64 atoms): 26 to 30 s each on 4 vCPUs (Intel Xeon), summing to 8.8 min.", "r²SCAN+U single point, 143 runs (64 atoms, 1 k-point, spin-polarised, charged cell): 50 s to 3.1 min each on 4 vCPUs (Intel Xeon), summing to 3.0 h.", "Together these used 64 vCPU-hours."]}}